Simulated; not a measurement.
{"formula": "CaMnO(AsO4)", "space_group": "P2_12_12_1", "property": "orbital make-up of the electronic states", "method": {"name": "r²SCAN+U (U = 1.7 eV on Mn), with Löwdin's projections of the states", "program": "our DFT code", "known_error": "In our tests on eleven compounds of Cr to Ni, VASP's U, which acts on other orbitals than our DFT code's, gave the d states 1 to 9 points more of the valence edge, in one made the lowest empty state another band's, and moved the d states' centre up by up to 0.4 eV and the anion's p down by up to 0.6 in the five where those were compared, while another choice of orbitals often changes a share by 10 to 60% of itself."}, "notes": ["Our DFT code projects the states on free atoms' orbitals, made orthogonal by Löwdin's method, and our own script averages over energy, so counts and shares are approximate.", "A shell's centre is the mean energy of the middle 80% of its filled states, over all its element's atoms, and its marks are the means around their 10% and 90% points. Its count includes its share of the bonds, so a formally empty shell has one too.", "What a shell has below the lowest energy that is counted, as in the 2s bands of N, O and F, is left out, so its count can be short.", "Energies are from the valence-band top, and states are counted down to −12 eV, or −17 for As 4s. A shell may have gaps between its marks, so its centre is a mean and needn't be a level. Weight in a distant band can pull a mark far out, and the centre too.", "The U lowers the filled states of the shell that it acts on and raises the empty ones, so these figures depend on its size.", "The shares of the highest filled and the lowest empty state are means over any states that are degenerate with them. Those within 0.3 eV can differ, since a flatter band nearby can outweigh that state.", "The rest of the states lies in shells that aren't named, such as most elements' outer s, or in no orbital, as between the atoms. Most metals' empty p shells aren't projected on, so their neighbours' counts and shares take in part of that weight.", "The empty d shell of Ca is projected on for the shares, and not for the counts.", "The d shell of Ca is wide enough to take in part of the neighbours' states, so its weight in the filled states can be too high.", "The remaining notes are on the crystal's structure and ground state.", "In our tests on oxides, the gap in r²SCAN with a U missed measured ones by 0.5 eV on average, and was about as often too wide as too narrow.", "r²SCAN+U can choose the wrong magnetic order, or give one to a crystal that really has none."], "caution": "The crystal's structure or ground state is in some doubt; see the notes after the results.", "values": {"filled_shells": {"Mn 3d": {"electrons_per_atom": 4.9, "centre_eV": -3.44, "lower_mark_eV": -5.7, "upper_mark_eV": -0.8}, "As 4s": {"electrons_per_atom": 0.5, "centre_eV": -9.65, "lower_mark_eV": -9.9, "upper_mark_eV": -7.9}, "As 4p": {"electrons_per_atom": 1.2, "centre_eV": -5.98, "lower_mark_eV": -6.9, "upper_mark_eV": -3.8}, "O 2p": {"electrons_per_atom": 5.1, "centre_eV": -3.53, "lower_mark_eV": -6.7, "upper_mark_eV": -1.5}}, "shares_within_0.3_eV_of_the_valence_band_top_percent": {"O 2p": 62, "Mn 3d": 34, "Ca 3d": 1, "the rest": 3}, "shares_within_0.3_eV_of_the_conduction_band_bottom_percent": {"Mn 3d": 50, "O 2p": 32, "As 4p": 2, "Ca 3d": 2, "As 4s": 2, "the rest": 13}, "shares_of_the_highest_filled_state_percent": {"O 2p": 54, "Mn 3d": 44, "the rest": 2}, "shares_of_the_lowest_empty_state_percent": {"Mn 3d": 52, "O 2p": 27, "As 4p": 3, "Ca 3d": 2, "As 4s": 1, "the rest": 15}, "other_spins_edge_below_the_valence_band_top_eV": 1.11, "other_spins_edge_above_the_conduction_band_bottom_eV": 1.24, "top_and_bottom_have_opposite_spins": false}, "structure": {"cell": {"a": 5.857, "b": 7.59, "c": 8.95}, "sites": [["Ca", "4a", 0.0203, 0.1574, 0.1651], ["Mn", "4a", 0.2497, 0.254, 0.504], ["As", "4a", 0.0203, 0.6028, 0.6931], ["O", "4a", 0.0054, 0.1346, 0.4206], ["O", "4a", 0.0092, 0.9245, 0.9223], ["O", "4a", 0.0942, 0.7671, 0.5774], ["O", "4a", 0.2339, 0.1311, 0.7193], ["O", "4a", 0.2453, 0.5814, 0.8107]], "relaxed_in": "r²SCAN+U (U = 1.7 eV on Mn)", "starting_structure": "a calculated one from the Materials Project"}, "ground_state": {"method": "r²SCAN+U", "program": "our DFT code", "energy_above_hull_meV_per_atom": 24, "magnetic_order": "ferromagnetic"}, "notes_on_the_results": {"notes": ["The remaining notes are on the crystal's structure and ground state.", "The crystal lies 24 meV per atom above another structure of this formula, one from our own calculations in space group C2/c.", "The gap depends on the magnetic order: on the k-points of the final runs in r²SCAN+U, an order with opposed spins at +0.5 meV per Mn has a gap about 0.3 eV wider than the given order's.", "The electrons with a U may settle in several states, and this is the lowest that a search found in this cell."]}, "run_times": {"this_property": ["Our DFT code, r²SCAN+U single point with density of states, 2 runs (32 atoms, 60 k-points, 560-point k-mesh for the density of states, spin-polarised): 4.7 to 5.1 min each on 16 vCPUs (AMD EPYC).", "Of these, the runs added for the analysis of the shells (methods run: r²SCAN+U) used 81 vCPU-minutes.", "Of these, the runs added for the analysis of the band edges (methods run: r²SCAN+U) used 75 vCPU-minutes.", "A calculation may also rest on runs that weren't added for it."]}}